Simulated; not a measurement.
{"formula": "SrPtGe3", "space_group": "I4mm", "property": "electric field gradients and quadrupole couplings", "method": {"name": "r²SCAN", "program": "dft", "known_error": "In our tests on 74 crystals, 83 quadrupole couplings of various elements lay typically 10% from the measured ones, and within 25% four times in five, though small ones can be far off."}, "notes": ["The gradients are for atoms at rest. Vzz is the tensor's principal value of largest size. A coupling is the size of eQVzz/h, for the isotope's tabulated quadrupole moment Q (Stone, IAEA, INDC(NDS)-0833, 2021). A site's number counts its element's sites in the structure's order.", "Spin–orbit coupling is left out, which can move the gradients at and beside Pt. In our tests it moved some heavy elements' by next to nothing, and Bi's in Bi₂Se₃ by over half."], "caution": "Some of these results are doubtful; see the notes after them.", "values": {"sites": {"Sr": {"Vzz_1e21_V_per_m2": 1.48, "asymmetry": 0.0, "isotope": "87Sr", "quadrupole_coupling_size_MHz": 10.9, "highest_NQR_line_MHz": 1.82}, "Pt": {"Vzz_1e21_V_per_m2": null}, "Ge1": {"Vzz_1e21_V_per_m2": -8.16, "asymmetry": 0.0, "Vzz_axis": "along c (towards a neighbouring Pt)", "isotope": "73Ge", "quadrupole_coupling_size_MHz": 38.7, "highest_NQR_line_MHz": 6.45}, "Ge2": {"Vzz_1e21_V_per_m2": 11.8, "asymmetry": 0.27, "Vzz_axis": "at right angles to c", "isotope": "73Ge", "quadrupole_coupling_size_MHz": 55.9, "highest_NQR_line_MHz": 9.27}}}, "structure": {"cell": {"a": 4.504, "c": 10.152}, "sites": [["Sr", "2a", 0, 0, 0], ["Pt", "2a", 0, 0, 0.3533], ["Ge", "2a", 0, 0, 0.5974], ["Ge", "4b", 0, 0.5, 0.2439]], "relaxed_in": "r²SCAN", "starting_structure": "a calculated one from the Materials Project"}, "ground_state": {"method": "r²SCAN", "program": "dft", "energy_above_hull_meV_per_atom": 0, "magnetic_order": "none"}, "notes_on_the_results": {"notes": ["In 10²¹ V/m², Vzz comes out as −7.88 (asymmetry 0.00) at Pt. That isn't given as a value, since it's what is left of large parts that cancel, on which our codes have disagreed.", "By Löwdin's projections, Ge1's p orbital along the axis of Vzz holds 1.02 electrons, and the two across it 0.87 each on average; Ge2's p orbital along the axis of Vzz holds 0.73 electrons, and the two across it 0.96 each on average. These counts move charge from anions to cations, so they compare only between sites with like neighbours, and to about 0.03 electron. They can explain a change of tens of percent in a gradient, but no smaller one.", "At Sr, a coarser mesh of k-points may change the gradient by up to a quarter, or by 0.04 × 10²¹ V/m² where it is small."]}, "run_times": {"this_property": ["r²SCAN single point with electric field gradients, 2 runs (5 atoms): 16 s (2,025 k-points) and 26 s (3,888 k-points) on 4 vCPUs (AMD EPYC).", "r²SCAN single point (5 atoms, 864 k-points): 12 s on 4 vCPUs (AMD EPYC).", "Together these used 3.6 vCPU-minutes."]}}